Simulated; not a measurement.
{"material": "amorphous SiO₂/largely crystalline HfO₂ with an oxide layer of 50% Dy and 50% Ti", "family": "dipole layers between amorphous silica and largely crystalline hafnia", "design": {"dopant": "Dy", "codopant": "Ti", "share": 50}, "added_cations_1e14_per_cm2": {"Dy": 3.63, "Ti": 3.63}, "method": "Learned potentials made this structure. NEP89 quenched the two films, and PET-MAD relaxed them, and then, with every mass set to 25 u, melted the middle of the stack at 5000 K, held it at 3200 K for 4.5 ps, cooled it to 1400 K in 9 ps and then to 100 K, and relaxed it. r²SCAN in our DFT code at 500 eV (PAW, Γ point, dipole correction) then relaxed it for up to 12 steps, towards 0.12 eV/Å. Atoms tagged 0 stayed where the potentials put them, and those tagged 2 moved as one body. The undoped stacks' and crystalline oxides' values were calculated beforehand in our DFT code, with the same PAW files. A threshold shift is the vacuum step of a blank, which is the same stack with a layer of HfO₂, less this stack's. The learned potential is poor for open 4f shells, so it melted Y in place of Dy, and only the DFT relaxation tells the two apart. There Dy is trivalent, with its 4f electrons held in the core, so their levels are left out of the gap.", "check_against_measurements": "This method missed its check: for six elements, differences between mean shifts were 0.32 V off, where 0.25 was allowed and predicting no change gives 0.44. That supports a large change's direction, and not its size. The other quantities are unchecked. Measured with Dy alone, in other stacks: about −0.25 V from a 1 nm cap, of which an unknown share reached the interface (Van Elshocht et al., Journal of Vacuum Science and Technology B 27, 209, 2009). Measured with Ti alone, in other stacks: about +0.25 V for 1 nm of its oxide (Maeng et al., Applied Physics Letters 96, 082905, 2010).", "limits": "There is no silicon channel, gate metal or fixed charge, and the layer was put at the interface by hand. The potentials have no explicit long-range electrostatics. PET-MAD's energies favour large dipoles more than r²SCAN's do, so it probably exaggerates differences between layers. The slab's free faces can set its gap. The melt's height is fixed by an assumed volume for each oxide, which the added thickness mostly repeats.", "note": "This is one small glass. Its step scatters from glass to glass by 0.6 to 1.2 V, depending on the layer, so only the mean of many is a prediction. A state's shares are as our DFT code divides it among the atoms, and another division would give other shares.", "caution": "Some of these results are doubtful; see the notes after them.", "zero_of_the_shifts": "The blank only adds HfO₂ to HfO₂, which should shift nothing, yet its vacuum step lies 0.26 ± 0.05 V from that of the stack with no layer, for an unknown cause. So the zero of these shifts is unsure by about that much, and those from the blank were mostly more negative than the measured ones. This layer's mean shift is negative from the blank and positive from the stack with no layer, so the calculation doesn't show which way it moves a threshold.", "threshold_shift_of_all_cells_V": {"mean": -0.219, "standard_error": 0.068, "cells": 127, "mean_from_the_stack_with_no_layer": 0.053}, "r2SCAN": {"vacuum_step_hafnia_less_silica_eV": -0.531, "slab_gap_eV": 3.035, "highest_filled_state_shares": {"O": 0.95, "Si": 0.0, "Hf": 0.04, "Ti": 0.0, "Dy": 0.0}, "lowest_empty_state_shares": {"O": 0.19, "Si": 0.01, "Hf": 0.01, "Ti": 0.78, "Dy": 0.0}, "threshold_shift_V": -1.087, "largest_force_left_eV_per_angstrom": 0.112, "dopants": {"Dy": {"effective_coordination_number": 5.75, "oxygen_bond_angstrom": 2.307, "share_of_its_oxygens_on_Si": 0.3, "share_of_its_oxygens_on_Hf": 0.74}, "Ti": {"effective_coordination_number": 4.13, "oxygen_bond_angstrom": 1.851, "share_of_its_oxygens_on_Si": 0.44, "share_of_its_oxygens_on_Hf": 0.38}}, "Si_O_Si_bridges": 42, "oxygens_on_one_Si": 12, "O_O_bonds": 0}, "structure_from_the_learned_potentials": {"cell_angstrom": [10.5, 10.5, 29.0], "elements": "O O O O O O Si Si O Si Si O Si Si O O O Si O O O O O Si O Si O O O O O O Si O O Si Si Si O Si O O O O Si O O O Si O O Si Si Si O Si O O O Si O Si O O O Si O O O Si O O O Hf O Hf O O Hf O O O O O Hf Hf O O O O O O Hf O Hf O O O O Hf O O O O O O Hf Hf Hf Hf O O Hf O O O Hf Hf O O O Hf O O O Hf Hf Hf O Hf O O O Hf Hf O O Hf O O O O O Hf Ti Ti O O O Dy O Ti O O O O O Dy Dy O Dy Ti O O O O", "tags": "0100101101011100000011111000011001011101100101010000111000100011111111112112211222121222121121121111222111121211222221222121222221211211121121111111111111111111111111", "positions_angstrom": [[6.141, 8.973, 7.343], [8.203, 3.652, 10.773], [9.391, 1.949, 9.103], [10.166, 5.298, 6.297], [1.001, 7.668, 9.893], [6.963, 2.756, 8.456], [8.356, 3.197, 9.196], [9.684, 0.963, 12.314], [1.742, 6.793, 5.525], [4.156, 10.168, 10.595], [8.683, 5.002, 6.903], [8.795, 0.252, 11.15], [8.486, 5.305, 10.97], [5.009, 7.627, 11.965], [5.403, 3.307, 6.498], [3.148, 7.397, 7.702], [1.824, 9.548, 8.026], [3.17, 6.574, 6.297], [3.683, 3.306, 8.476], [4.172, 9.455, 9.092], [5.218, 0.82, 10.942], [10.352, 0.027, 13.458], [8.453, 6.0, 12.413], [3.269, 3.992, 9.963], [4.276, 9.044, 11.787], [0.199, 6.823, 6.047], [8.494, 9.266, 6.619], [4.538, 7.1, 5.569], [6.724, 8.22, 5.048], [2.652, 2.86, 10.898], [2.376, 6.387, 14.904], [7.877, 6.436, 6.682], [0.592, 8.653, 8.613], [2.161, 5.221, 9.992], [10.077, 9.801, 9.097], [9.027, 0.396, 9.551], [10.141, 9.132, 14.367], [3.1, 2.902, 14.026], [7.638, 0.006, 8.857], [7.825, 7.225, 13.294], [10.322, 6.344, 15.477], [3.407, 5.007, 6.549], [8.854, 4.558, 8.477], [9.037, 8.322, 13.496], [5.357, 8.448, 5.986], [8.616, 1.956, 12.952], [4.016, 9.436, 6.328], [4.559, 2.999, 13.349], [8.147, 7.855, 5.837], [7.968, 3.675, 6.218], [6.979, 1.038, 6.51], [7.304, 10.127, 7.331], [2.036, 1.557, 11.543], [5.587, 5.659, 9.934], [3.93, 10.332, 14.641], [4.506, 4.257, 7.464], [0.11, 7.644, 7.449], [5.345, 5.358, 8.378], [6.543, 7.828, 12.492], [3.329, 9.028, 7.777], [9.567, 7.525, 5.069], [6.842, 2.643, 6.846], [7.168, 5.836, 10.189], [2.417, 1.558, 13.182], [2.605, 0.227, 10.863], [3.968, 6.447, 14.492], [4.717, 4.441, 10.628], [2.995, 7.601, 19.845], [4.967, 7.032, 10.457], [0.97, 6.197, 10.638], [1.256, 8.739, 14.323], [0.432, 1.636, 11.531], [10.322, 3.586, 23.95], [5.077, 1.305, 19.856], [7.978, 7.482, 17.525], [10.32, 10.276, 22.425], [5.07, 9.158, 22.138], [7.509, 4.179, 16.044], [4.926, 6.166, 19.724], [5.069, 6.436, 21.938], [5.071, 3.906, 22.128], [6.818, 3.587, 23.948], [7.005, 3.822, 13.604], [8.57, 9.161, 22.132], [6.969, 3.903, 18.396], [6.82, 5.025, 22.418], [10.322, 6.392, 23.89], [10.318, 1.143, 23.902], [6.816, 5.335, 20.128], [1.569, 9.156, 22.133], [1.168, 2.401, 18.201], [0.095, 7.335, 18.779], [1.569, 7.684, 23.522], [5.191, 7.83, 18.598], [1.704, 1.254, 19.73], [8.571, 3.911, 22.136], [5.085, 4.812, 18.222], [1.527, 0.757, 15.666], [7.646, 8.034, 20.008], [7.245, 1.112, 16.546], [5.078, 1.185, 21.941], [8.57, 6.439, 21.936], [3.317, 8.832, 23.952], [4.792, 7.747, 15.002], [3.385, 0.018, 20.371], [6.651, 2.575, 19.937], [5.647, 3.495, 15.196], [1.57, 2.437, 23.527], [6.919, 8.946, 18.471], [5.069, 7.685, 23.525], [3.159, 8.723, 16.826], [9.926, 4.216, 14.189], [10.322, 5.023, 22.419], [3.32, 6.39, 23.894], [1.574, 6.434, 21.936], [10.318, 8.834, 23.949], [3.32, 10.27, 22.424], [8.349, 1.217, 19.784], [6.819, 6.393, 23.893], [6.82, 8.834, 23.951], [8.571, 1.191, 21.941], [1.527, 6.187, 19.73], [1.572, 3.904, 22.132], [6.801, 10.478, 20.272], [3.321, 3.584, 23.949], [3.321, 5.022, 22.419], [8.569, 7.689, 23.52], [5.072, 2.439, 23.523], [3.322, 1.142, 23.893], [8.816, 6.528, 19.575], [1.566, 1.184, 21.944], [8.573, 5.119, 18.139], [6.426, 9.723, 16.323], [6.82, 10.277, 22.426], [8.474, 6.054, 16.255], [10.323, 5.255, 20.356], [1.683, 10.203, 18.451], [8.57, 2.438, 23.527], [10.257, 0.652, 20.116], [4.169, 6.577, 12.876], [6.824, 1.144, 23.901], [2.001, 5.652, 17.835], [3.276, 5.084, 20.286], [3.462, 9.176, 18.788], [0.902, 5.461, 13.962], [4.686, 9.264, 15.868], [6.505, 1.603, 14.708], [2.03, 4.053, 13.708], [5.875, 2.51, 17.135], [3.027, 3.717, 17.698], [9.93, 9.295, 15.948], [8.53, 3.152, 14.476], [5.072, 10.432, 18.355], [3.496, 2.398, 19.402], [9.967, 5.611, 10.396], [8.399, 2.372, 18.146], [1.052, 6.215, 12.286], [10.438, 0.768, 17.157], [6.322, 2.02, 12.429], [4.693, 5.207, 15.172], [1.214, 7.518, 16.668], [2.138, 10.427, 14.348], [8.305, 10.454, 18.077], [3.479, 2.844, 15.603], [7.414, 6.694, 14.731], [8.991, 1.714, 15.676]]}, "structure_after_r2SCAN": {"cell_angstrom": [10.5, 10.5, 29.0], "elements": "O O O O O O Si Si O Si Si O Si Si O O O Si O O O O O Si O Si O O O O O O Si O O Si Si Si O Si O O O O Si O O O Si O O Si Si Si O Si O O O Si O Si O O O Si O O O Si O O O Hf O Hf O O Hf O O O O O Hf Hf O O O O O O Hf O Hf O O O O Hf O O O O O O Hf Hf Hf Hf O O Hf O O O Hf Hf O O O Hf O O O Hf Hf Hf O Hf O O O Hf Hf O O Hf O O O O O Hf Ti Ti O O O Dy O Ti O O O O O Dy Dy O Dy Ti O O O O", "tags": "0100101101011100000011111000011001011101100101010000111000100011111111112112211222121222121121121111222111121211222221222121222221211211121121111111111111111111111111", "positions_angstrom": [[6.141, 8.973, 7.343], [8.197, 3.662, 10.758], [9.391, 1.949, 9.103], [10.166, 5.298, 6.297], [1.004, 7.67, 9.881], [6.963, 2.756, 8.456], [8.357, 3.196, 9.195], [9.693, 1.002, 12.272], [1.742, 6.793, 5.525], [4.16, 10.185, 10.583], [8.683, 5.002, 6.903], [8.791, 0.264, 11.135], [8.506, 5.312, 10.94], [5.035, 7.645, 11.92], [5.403, 3.307, 6.498], [3.148, 7.397, 7.702], [1.824, 9.548, 8.026], [3.17, 6.574, 6.297], [3.683, 3.306, 8.476], [4.172, 9.455, 9.092], [5.212, 0.843, 10.898], [10.322, 0.061, 13.408], [8.476, 6.008, 12.377], [3.289, 4.003, 9.962], [4.286, 9.058, 11.77], [0.199, 6.823, 6.047], [8.494, 9.266, 6.619], [4.538, 7.1, 5.569], [6.724, 8.22, 5.048], [2.671, 2.873, 10.895], [2.413, 6.42, 14.807], [7.877, 6.436, 6.682], [0.592, 8.653, 8.613], [2.182, 5.231, 9.958], [10.077, 9.801, 9.097], [9.028, 0.397, 9.545], [10.191, 9.145, 14.26], [3.111, 2.884, 14.001], [7.638, 0.006, 8.857], [7.849, 7.238, 13.251], [10.396, 6.441, 15.344], [3.407, 5.007, 6.549], [8.854, 4.558, 8.477], [9.054, 8.34, 13.425], [5.357, 8.448, 5.986], [8.651, 2.047, 12.859], [4.016, 9.436, 6.328], [4.562, 2.985, 13.304], [8.147, 7.855, 5.837], [7.968, 3.675, 6.218], [6.979, 1.038, 6.51], [7.304, 10.127, 7.331], [2.053, 1.562, 11.524], [5.607, 5.673, 9.926], [4.086, 10.355, 14.558], [4.506, 4.257, 7.464], [0.11, 7.644, 7.449], [5.345, 5.358, 8.378], [6.568, 7.846, 12.449], [3.329, 9.028, 7.777], [9.567, 7.525, 5.069], [6.842, 2.643, 6.846], [7.191, 5.844, 10.155], [2.447, 1.537, 13.152], [2.603, 0.229, 10.837], [4.004, 6.432, 14.398], [4.737, 4.459, 10.624], [3.161, 7.542, 19.671], [5.008, 7.071, 10.401], [0.991, 6.193, 10.614], [1.296, 8.746, 14.141], [0.45, 1.657, 11.486], [10.429, 3.464, 23.705], [5.188, 1.21, 19.595], [8.182, 7.424, 17.403], [10.427, 10.154, 22.18], [5.177, 9.036, 21.893], [7.519, 4.121, 15.991], [5.074, 6.148, 19.482], [5.177, 6.314, 21.694], [5.178, 3.784, 21.884], [6.925, 3.465, 23.703], [6.99, 3.842, 13.57], [8.677, 9.039, 21.887], [7.099, 3.811, 18.254], [6.927, 4.903, 22.174], [10.43, 6.27, 23.645], [10.425, 1.021, 23.657], [6.921, 5.152, 19.941], [1.676, 9.034, 21.888], [1.288, 2.372, 18.046], [0.164, 7.386, 18.73], [1.676, 7.562, 23.277], [5.228, 7.74, 18.192], [1.828, 1.166, 19.521], [8.678, 3.789, 21.891], [5.235, 4.769, 17.998], [1.608, 0.708, 15.561], [7.387, 7.744, 19.834], [7.31, 1.014, 16.373], [5.185, 1.063, 21.696], [8.677, 6.317, 21.691], [3.424, 8.71, 23.707], [4.852, 7.726, 14.867], [3.514, -0.077, 20.124], [6.777, 2.439, 19.766], [5.656, 3.465, 15.163], [1.677, 2.315, 23.282], [6.98, 8.834, 18.274], [5.176, 7.563, 23.28], [3.175, 8.723, 16.595], [9.892, 4.303, 14.274], [10.429, 4.901, 22.174], [3.428, 6.268, 23.649], [1.682, 6.312, 21.691], [10.425, 8.712, 23.704], [3.427, 10.148, 22.179], [8.445, 1.107, 19.574], [6.926, 6.271, 23.648], [6.928, 8.712, 23.706], [8.678, 1.069, 21.696], [1.611, 6.18, 19.542], [1.679, 3.782, 21.887], [6.886, 10.331, 20.02], [3.428, 3.462, 23.704], [3.428, 4.9, 22.174], [8.676, 7.567, 23.276], [5.179, 2.317, 23.278], [3.43, 1.02, 23.648], [8.88, 6.461, 19.416], [1.673, 1.062, 21.699], [8.708, 5.048, 17.989], [6.586, 9.616, 16.101], [6.927, 10.155, 22.181], [8.588, 5.968, 16.116], [10.428, 5.174, 20.121], [1.758, 10.119, 18.248], [8.678, 2.316, 23.282], [10.367, 0.587, 19.844], [4.189, 6.556, 12.779], [6.932, 1.022, 23.656], [2.016, 5.682, 17.642], [3.398, 5.02, 19.99], [3.546, 9.093, 18.556], [0.956, 5.501, 13.936], [4.8, 9.234, 15.763], [6.537, 1.586, 14.593], [2.009, 4.014, 13.708], [5.962, 2.371, 17.069], [3.091, 3.757, 17.645], [10.037, 9.292, 15.853], [8.542, 3.169, 14.423], [5.151, 10.319, 18.064], [3.613, 2.322, 19.24], [9.995, 5.59, 10.37], [8.567, 2.298, 17.978], [1.087, 6.221, 12.249], [10.488, 0.791, 17.042], [6.341, 2.055, 12.377], [4.694, 5.176, 15.076], [1.208, 7.63, 16.585], [2.28, 10.36, 14.284], [8.372, 10.361, 17.89], [3.52, 2.813, 15.57], [7.458, 6.674, 14.683], [9.04, 1.682, 15.526]]}, "notes_on_the_results": {"known_limit": "Where our DFT code holds a lanthanide's 4f shell in the core, it uses pslibrary's PAW files with an added f projector. That projector was set by agreement with VASP, so a repeat in VASP isn't wholly independent. "}, "run_times": ["melt and quench of 2 cells with the learned potential PET-MAD, 64 runs (166 atoms): 2,446 to 5,198 s each on 4 vCPUs (AMD EPYC, Intel Xeon).", "r²SCAN relaxation in our DFT code, 127 runs (166 atoms): 114 to 1,018 s each on 16 vCPUs (AMD EPYC, Intel Xeon).", "HSE06 single point in our DFT code, 4 runs (166 atoms): 541 to 1,932 s each on 16 vCPUs (AMD EPYC, Intel Xeon)."]}